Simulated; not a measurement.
{"formula": "HfZr2P2", "space_group": "P4/mbm", "property": "plasma frequency and Fermi velocity", "method": {"name": "r²SCAN", "program": "The DFT code and BoltzTraP2 26.3.1", "known_error": "In our tests on 28 metals, its plasma frequencies missed the measured ones by 13% in the median and were mostly too high, most of all in the magnets Fe and FeSn, at 1.7 and 2.6 times the measured."}, "notes": ["BoltzTraP2 interpolated the bands from 728 irreducible k-points. The sums over the Fermi surface are at 300 K, without spin–orbit coupling. The plasma frequency is Drude's, unscreened. All electrons are taken to have one mean free path λ, which isn't calculated. Correlations that make electrons heavier are left out."], "caution": "The crystal's structure or ground state is in some doubt; see the notes after the results.", "structure": {"cell": {"a": 6.977, "c": 3.628}, "sites": [["Hf", "2a", 0, 0, 0], ["Zr", "4h", 0.1605, 0.6605, 0.5], ["P", "4g", 0.3583, 0.8583, 0]], "relaxed_in": "r²SCAN", "starting_structure": "a calculated one from the Alexandria database"}, "values": {"plasma_frequency_eV": 2.87, "rms_fermi_velocity_1e5_m_per_s": 4.67, "resistivity_times_mean_free_path_1e-16_ohm_m2": 29.4, "lowest_plasma_frequency_eV": 2.81, "highest_plasma_frequency_eV": 2.9, "resistivity_times_mean_free_path_along_best_axis_1e-16_ohm_m2": 29.2, "resistivity_times_mean_free_path_along_worst_axis_1e-16_ohm_m2": 29.6}, "ground_state": {"method": "r²SCAN", "program": "dft", "energy_above_hull_meV_per_atom": 52, "magnetic_order": "none"}, "notes_on_the_results": {"notes": ["The plasma frequency is 2.90 eV in the ab plane and 2.81 along c, with a root mean square of 2.87. On their own k-mesh, these sums have 0.26 states per eV and atom at the Fermi level.", "The resistivity times λ is 29.2 × 10⁻¹⁶ Ω m² in the ab plane and 29.6 along c, with a harmonic mean of 29.4.", "The remaining notes are on the crystal's structure and ground state.", "The crystal lies 52 meV per atom above another structure of this formula, one from our own calculations in space group Pnma."]}, "run_times": {"this_property": ["r²SCAN single point with band energies (10 atoms, 252 k-points, bands at 54 k-points): 16 s on 4 vCPUs (AMD EPYC).", "r²SCAN single point with band energies, 6 runs (10 atoms, 252 k-points): from 5 s (bands at 125 k-points) to 17 s (bands at 728 k-points) on 16 vCPUs (AMD EPYC), summing to 78 s.", "BoltzTraP2, band interpolation and Boltzmann transport, 4 runs (10 atoms): from 4 s (8 bands, 125 irreducible k-points) to 6 s (8 bands, 728 irreducible k-points) on 4 vCPUs (AMD EPYC), summing to 19 s.", "Together these used 23 vCPU-minutes."]}}